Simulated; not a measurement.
{"formula": "CH3Cl", "space_group": "Cmc2_1", "property": "band gap", "method": {"name": "HSE06, without phonons or spin–orbit coupling, but for the values that name the coupling", "program": "dft", "known_error": "In our tests on crystals of molecules or rare-gas atoms, HSE06's gap was 2 to 4.6 eV narrower than our G₀W₀'s and 3.8 narrower than one measured band gap, though 0.3 above one edge of absorption."}, "notes": ["HSE06's band edges were sought on its k-mesh, at points where the ground state's bands lie at or near their edges, and where its own levels pointed to a narrower gap. So a place that symmetry doesn't fix is usually taken from those bands, and is only rough.", "Coordinates of k are in the reciprocal axes of the conventional cell."], "values": {"band_gap_eV": 7.15, "gap_type": "indirect", "valence_top_at": "zone-boundary point k = (1, 0, 0)", "conduction_bottom_at": "near k = (0, 0.34, 0)", "least_direct_gap_eV": 7.24, "least_direct_gap_at": "near k = (0, 0.34, 0)", "band_gap_with_spin_orbit_eV": 7.14}, "structure": {"cell": {"a": 6.201, "b": 4.93, "c": 7.328}, "sites": [["C", "4a", 0, 0.1194, 0], ["H", "4a", 0, 0.0782, 0.4346], ["H", "8b", 0.1448, 0.1479, 0.0813], ["Cl", "4a", 0, 0.373, 0.8238]], "relaxed_in": "r²SCAN+rVV10", "starting_structure": "a calculated one from the Materials Project"}, "ground_state": {"method": "r²SCAN+rVV10", "program": "dft", "energy_above_hull_meV_per_atom": 65, "band_gap_eV": 6.04, "magnetic_order": "none"}, "notes_on_the_results": {"notes": ["The gap with spin–orbit coupling is HSE06's, less the 0.01 eV that the coupling takes from the gap in r²SCAN on this structure."]}, "run_times": {"this_property": ["HSE06 single point with band energies (10 atoms, 63 k-points, bands at 8 k-points): 14 s on 16 vCPUs (Intel Xeon).", "r²SCAN single point, 2 runs (10 atoms): 9 s (96 k-points) and 11 s (400 k-points) on 4 vCPUs (Intel Xeon).", "r²SCAN single point with band energies, 3 runs (10 atoms, 96 k-points): from 10 s (bands at 18 k-points) to 15 s (bands at 123 k-points) on 4 vCPUs (Intel Xeon), summing to 37 s.", "r²SCAN+SOC single point with band energies (10 atoms, 96 k-points, with a search for the band edges over many further k-points): 13 s on 16 vCPUs (Intel Xeon).", "Together these used 11 vCPU-minutes.", "Of these, the runs added for a study of the band edges with spin–orbit coupling (methods run: r²SCAN, r²SCAN+SOC) used 7.3 vCPU-minutes.", "A calculation may also rest on runs that weren't added for it."]}}